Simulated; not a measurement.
{"formula": "MgFeAlO4", "space_group": "P4_122", "property": "surface energy and band edges", "of": {"face": "(1 1 0)", "termination": "half a plane of Mg, with FeAlO3 at 1.00 Å beneath it as cut"}, "method": {"name": "r²SCAN+U (U = 2.5 eV on Fe) on a slab, with HSE06 for the band edges that are marked so", "program": "dft", "known_error": "Magnets with a gap are untested, and on ten faces of other crystals ionisation energies were on average 0.8 eV too low in r²SCAN and 0.4 eV off in HSE06, and up to 1.7 and 1.1 too low. No slab in those tests had a U."}, "notes": ["The slab was started in the crystal's magnetic order, and no other was tried at the face.", "The band edges are the crystal's own, and leave out the face's states in the gap.", "The moments are sizes, for each element's outermost atoms, however deep those lie. Each is within a sphere whose radius is about 0.4 of its atom's shortest bond, so a change in that bond at the face changes the value by that alone.", "The cut leaves half of one plane on each side, and a face that ends in a whole plane can have very different values.", "With a U, the d or f electrons at a face may have several states, and no other was sought.", "The slab is bare and stoichiometric. A learned potential (PET-OMat) chose its cut and starting positions, from which r²SCAN+U relaxed it, with its middle held. A reconstruction may have been missed.", "The remaining notes are on the crystal's structure and ground state.", "In our tests on oxides, the gap in r²SCAN with a U missed measured ones by 0.5 eV on average, and was about as often too wide as too narrow.", "r²SCAN+U can choose the wrong magnetic order, or give one to a crystal that really has none."], "caution": "Some of these results are doubtful; see the notes after them.", "structure": {"cell": {"a": 5.864, "c": 8.246}, "sites": [["Mg", "4c", 0.2512, 0.2512, 0.375], ["Fe", "4a", 0, 0.2577, 0], ["Al", "4b", 0.5, 0.2581, 0], ["O", "8d", 0.0314, 0.2625, 0.7539], ["O", "8d", 0.2622, 0.4819, 0.9819]], "relaxed_in": "r²SCAN+U (U = 2.5 eV on Fe)", "starting_structure": "a calculated one from the Open Quantum Materials Database", "slab": {"atoms": 168, "thickness_A": 24.9, "surface_cell": {"a": 8.25, "b": 8.29, "gamma": 90.0}}}, "values": {"surface_energy_J_per_m2": 1.48, "ionisation_energy_eV": 6.02, "electron_affinity_eV": 3.57, "ionisation_energy_hse06_eV": 6.74, "electron_affinity_hse06_eV": 3.3, "gap_at_face_eV": 1.76, "filled_surface_states_above_valence_top_eV": 0.68, "tensile_surface_stress_averaged_over_directions_N_per_m": 1.4, "outer_atoms_move_out_from_slab_middle_A": {"Mg": -0.79}, "moment_within_spheres_of_topmost_atoms_μB": {"Fe": 3.85}, "their_moment_within_spheres_in_the_crystal_μB": {"Fe": 4.02}}, "ground_state": {"method": "r²SCAN+U", "program": "dft", "energy_above_hull_meV_per_atom": 26, "magnetic_order": "antiferromagnetic"}, "notes_on_the_results": {"notes": ["Relaxing moves Mg atoms by up to 1.3 Å, so the values are of a face that has rearranged, and may no longer end as it was cut.", "The cut breaks 5.8 Al–O (1.92 Å), 5.8 Fe–O (2.03 Å) and 5.8 Mg–O (1.96 to 1.97 Å) bonds per nm², for the two new faces together."]}, "run_times": {"this_property": ["The learned potential PET-OMat, first guess at the structure, which DFT may not use (56 atoms): 10 s on 4 vCPUs (AMD EPYC).", "The learned potential PET-OMat, screening and relaxations of candidate slabs, 6 runs: from 9 s (at most 96 atoms) to 6.3 min (at most 200 atoms, 6 faces) on 16 vCPUs, summing to 14 min.", "r²SCAN+U relaxation in a fixed cell, 6 runs (4 k-points, spin-polarised, cell with vacuum): from 98 s (112 atoms, 5 steps) to 3.7 min (168 atoms, 4 steps) on 16 vCPUs (Intel Xeon), summing to 15 min.", "r²SCAN+U single point, 12 runs (spin-polarised): from 11 s (56 atoms, 3×3×3 k-mesh) to 6.0 min (168 atoms, 9 k-points, cell with vacuum) on 16 vCPUs, summing to 23 min.", "r²SCAN+U single point with band energies, 4 runs (spin-polarised): from 19 s (56 atoms, 3×3×3 k-mesh, bands at 1 k-point) to 12 min (168 atoms, 9 k-points, bands at 20 k-points, cell with vacuum) on 16 vCPUs (Intel Xeon), summing to 26 min.", "HSE06 single point with band energies (56 atoms, 3×3×3 k-mesh, bands at 2 k-points, spin-polarised): 2.1 min on 32 vCPUs (Intel Xeon).", "HSE06 single point, 3 runs (112 atoms, 4 k-points, spin-polarised, cell with vacuum): 6.8 to 16 min each on 16 vCPUs (Intel Xeon), summing to 30 min.", "Together these used 30 vCPU-hours.", "These runs were for 3 cuts of its faces together."]}}